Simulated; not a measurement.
{"formula": "La6YIn2", "space_group": "C2/m", "property": "Bader charges", "method": {"name": "r²SCAN, with Bader's analysis of the density", "program": "our DFT code", "known_error": "In our tests on over 100 crystals, our DFT code's and VASP's mean charges of an element differed by 0.01 e in the median, and by about 0.3 e at most, in perchlorates, where our DFT code's match a calculation with all the electrons."}, "notes": ["Sites are numbered by element in the order of the structure's list, and are given only where an element's atoms differ by 0.05 e or more.", "A Bader charge is not an oxidation state: in a salt it's usually smaller, and in an alloy it also counts how the atoms share the space.", "Our own script averages the atoms' charges, and gives any maximum of the density on a bond between two like atoms of a non-metal or metalloid to those atoms.", "Electrons between the atoms, as in an electride, count as an atom's unless the density has a maximum there."], "values": {"mean_charges_e": {"La": 0.41, "Y": 0.92, "In": -1.69}, "charges_of_unlike_sites_e": {"La1": 0.67, "La2": 0.44, "La3": 0.12}, "mean_basin_volumes_Å3": {"La": 31.6, "Y": 25.3, "In": 41.2}}, "structure": {"cell": {"a": 15.908, "b": 4.752, "c": 8.381, "beta": 110.06}, "sites": [["La", "4i", 0.0938, 0, 0.6402], ["La", "4i", 0.2204, 0, 0.3464], ["La", "4i", 0.3194, 0, -0.0011], ["Y", "2a", 0, 0, 0], ["In", "4i", 0.4433, 0, 0.6969]], "relaxed_in": "r²SCAN", "starting_structure": "a calculated one from the Alexandria database"}, "ground_state": {"method": "r²SCAN", "program": "our DFT code", "energy_above_hull_meV_per_atom": 64, "magnetic_order": "none"}, "run_times": {"this_property": ["Our DFT code, r²SCAN single point with Bader charges (9 atoms, 384 k-points): 23 s on 16 vCPUs (AMD EPYC)."]}}